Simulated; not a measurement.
{"kind": "the pinning of a ferroelectric domain wall by a point defect", "material": "GaN", "phase": "wurtzite (P6₃mc), whose non-polar parent has flat hexagonal layers. That phase is assumed, and needn't be the stable one, nor switch in practice", "condition": "on its own relaxed lattice", "wall": "180° wall on (21-30), an IDB* with a kink every 2½ cells, whose step moves those kinks", "defect": "Y in place of Ga, neutral", "site": "at (0.333, 0.667, 0) of the non-polar parent's cell", "method": "Plane-wave PAW DFT at 0 K, with no applied field and no zero-point energy, in our DFT code, whose builds are named with the runs below. The main method is r²SCAN+rVV10, on whose forces the structures were relaxed. The periodic cell has 216 sites and two walls, and is 28 Å long. Its vectors are held at the clean cell's, midway through a step. The defect repeats every 8.4 Å along the wall, one to 87 Å², and every energy is for that area. One wall was put at 8 places, 1.0 Å apart. At each, the defect began on its own site, wherever the switching had carried that, and its diffusion wasn't searched. Deep in a domain the defect lies 8.7 Å or more from either wall. Each time DFT relaxed it, the learned potential PET-MAD then relaxed 11 shaken copies, and DFT tried the lowest other forms that it found, and those from the wall's other places, if any. A wall's stated distance leaves out any slide or lean of under a fifth of a step. At its lowest place, the host's moves and any empty site count from a clean cell whose wall lies only about there, which can shift them by 0.1 Å or more. A climbing elastic band joins each place to the next. It began on the clean wall's path, and on another too where PET-MAD found a lower one from other orders of the moving rows. The values in r²SCAN, PBEsol, LDA and HSE06 are single points on the main method's structures, stretched to each one's own lattice, which tend to agree better than separate relaxations would. VASP 6.6.1 repeated the main method's points, with its own PAW potentials at 600 eV. Our DFT code's energies are on a shifted 2×2×1 k-mesh, at a cutoff of 540 eV (510 in HSE06). Its search for lower electronic states was on for each of those points, which were closed shells, without spin.", "numerical_checks": "For 55 cases in AlN, GaN and ZnO, a cell of 1.5 or 2 times the area, with longer columns, changed 54 bindings by 0.012 eV on average (7% of their mean size, and 0.15 eV at most, though some under 0.04 eV rose by half or more), and one by 0.22 eV, or 46% (GaN's N vacancy with a charge of +3, which took another form in the wider cell). But the barrier through the defect, less the clean wall's, fell in 46 of the 47 that have one, on average by about 100% of its mean size, and in nine enough to change its sign. For three defects in PbTiO₃, at 2.25 times the area, those two changes were 27% and 87%. For six at HfO₂'s Pbca wall, at twice the area, they were 7% and 104%, and for a charged vacancy the second changed sign. At another of HfO₂'s (010) walls three bindings fell by 8 to 38%, most for a charged vacancy that had held the wall partway through a step. So barriers, and such bindings, hold only for the cell that is named. Other walls of fluorites, and the niobates, hadn't been compared so. In 16 cases VASP's bindings on the same structures differed by 4% on average. Three times as many shaken copies changed none of 15 defects in AlN, HfO₂ and PbTiO₃ by over 1 meV, but shakes can miss a lower form altogether. Only fluorites can have had such starts, and the method says if they did. ", "series": ["The 180° wall on (21-30), an IDB* with a kink every 2½ cells, whose step moves those kinks, in GaN, on its own relaxed lattice, with a defect at (0.333, 0.667, 0) of the non-polar parent's cell, in a supercell of 216 sites, changing the defect"], "lab_check": "No measured barrier or binding energy was found, nor any directly measured wall energy, so those are unchecked. The main method met five of six marks on walls' structure and gap, which were set beforehand. At GaN's (10-10) wall one domain's Ga layers lie 7.5 pm along c from the other's N layers, against a measured 8 ± 1 (7% less), and the wall expands by 4.7 pm, against 0 ± 4, which is the miss (1.7% of the planes' spacing; Labat et al., doi:10.1021/acsnano.5b03857). That plane is lower than (11-20), as is seen. The gap there is unchanged within 0.4%, where luminescence suggests a fall of 0.55% (arXiv:1607.04036). That met its mark only barely, so small changes of a gap shouldn't be trusted. In GaN with 31% Sc, the steps between facing columns are 2% larger for the metals, and 15% smaller for N, than those imaged in a film that its authors modelled at that share (arXiv:2312.08645).", "frame": "The wall lies in the xy plane, with the domain A above it and B below, and a step moves it upwards, so that B grows. From the non-polar parent, A's cations are shifted against its anions towards +x, and B's towards −x, and at a 90° wall both towards +z as well. A row is a line of atoms along x.", "meanings": "The binding energy is how far the lowest of the wall's places lies below the defect deep in the domain that it prefers. It's about zero or negative for a defect that repels the wall. The highest climb is the largest rise from any place to a later one as the wall passes, where steps beyond those calculated are taken to have the clean barrier.", "binding_energy_eV": {"r²SCAN+rVV10": 0.166, "r²SCAN": 0.149, "PBEsol": 0.155, "LDA": 0.177, "HSE06": 0.148, "r²SCAN+rVV10 in VASP": 0.175}, "energy_deep_in_B_less_that_deep_in_A_eV": {"r²SCAN+rVV10": 0.0, "r²SCAN": 0.0, "PBEsol": 0.0, "LDA": 0.0, "HSE06": 0.0, "r²SCAN+rVV10 in VASP": -0.002}, "clean_wall's_barrier_eV": {"r²SCAN+rVV10": 1.138, "r²SCAN": 1.135, "PBEsol": 1.095, "LDA": 1.146, "HSE06": 1.137, "r²SCAN+rVV10 in VASP": 1.143}, "barrier_of_the_step_through_the_defect_upwards_and_downwards_eV": {"r²SCAN+rVV10": [0.837, 0.852], "r²SCAN": [0.846, 0.86], "PBEsol": [0.805, 0.818], "LDA": [0.836, 0.849], "HSE06": [0.854, 0.869], "r²SCAN+rVV10 in VASP": [0.841, 0.853]}, "highest_climb_to_pass_the_defect_upwards_and_downwards_eV": {"r²SCAN+rVV10": [1.388, 1.304], "r²SCAN": [1.366, 1.284], "PBEsol": [1.325, 1.25], "LDA": [1.403, 1.323], "HSE06": [1.369, 1.285], "r²SCAN+rVV10 in VASP": [1.406, 1.32]}, "agreement": "The methods agree on the sign of the defect's binding energy to the wall, and span 16% of the largest value. The methods agree on the sign of the barrier of the step through the defect, as the mean of its two directions, less the clean wall's, and span 9% of the largest value. The methods agree on the sign of the highest climb to pass the defect, in the harder direction, less the clean wall's barrier, and span 10% of the largest value.", "as_the_wall_passes": {"states": ["defect deep in A", "wall 3.5 Å below the defect", "top of band 1", "wall 2.4 Å below the defect", "top of band 2", "wall 1.4 Å below the defect", "top of band 3", "wall 0.3 Å below the defect", "top of band 4", "wall 0.7 Å above the defect", "top of band 5", "wall 1.7 Å above the defect", "top of band 6", "wall 2.8 Å above the defect", "top of band 7", "wall 3.8 Å above the defect", "defect deep in B"], "energies_eV": {"r²SCAN+rVV10": [0.0, -0.043, 1.121, 0.048, 1.107, -0.166, 0.96, -0.134, 0.703, -0.149, 1.128, 0.067, 1.222, 0.066, 1.154, -0.022, 0.0], "r²SCAN": [0.0, -0.043, 1.114, 0.046, 1.111, -0.15, 0.974, -0.116, 0.729, -0.131, 1.136, 0.067, 1.216, 0.064, 1.147, -0.022, 0.0], "PBEsol": [0.0, -0.037, 1.08, 0.042, 1.047, -0.155, 0.93, -0.13, 0.675, -0.142, 1.066, 0.059, 1.17, 0.057, 1.11, -0.019, 0.0], "LDA": [0.0, -0.04, 1.133, 0.047, 1.091, -0.177, 0.957, -0.15, 0.686, -0.163, 1.109, 0.066, 1.226, 0.063, 1.163, -0.021, 0.0], "HSE06": [0.0, -0.04, 1.115, 0.044, 1.114, -0.148, 0.98, -0.113, 0.741, -0.128, 1.143, 0.067, 1.221, 0.061, 1.149, -0.021, 0.0], "r²SCAN+rVV10 in VASP": [0.0, -0.045, 1.126, 0.046, 1.108, -0.177, 0.952, -0.15, 0.691, -0.162, 1.124, 0.062, 1.229, 0.062, 1.161, -0.028, -0.002]}}, "in_r²SCAN+rVV10": {"clean_wall_energy_mJ_per_m2": 390, "single_domain": {"lattice_Å": {"a": 3.177, "c": 5.174}, "change_of_polarisation_as_the_wall_passes_by_Berry_phases_µC_per_cm2": 268.4}, "deep_in_A": {"Y in place of Ga": {"distances_to_the_nearest_counter_ions_Å": [2.18, 2.18, 2.18, 2.2, 3.08], "Bader_charge": 2.0}, "furthest_move_of_a_host_atom": "N, by 0.27 Å"}, "deep_in_B": {"Y in place of Ga": {"distances_to_the_nearest_counter_ions_Å": [2.18, 2.18, 2.18, 2.2, 3.08], "Bader_charge": 2.0}, "furthest_move_of_a_host_atom": "N, by 0.27 Å"}, "at_the_lowest_of_the_wall's_places": {"Y in place of Ga": {"distances_to_the_nearest_counter_ions_Å": [2.17, 2.17, 2.17, 2.28, 2.83], "Bader_charge": 2.0}, "furthest_move_of_a_host_atom": "N, by 0.29 Å"}}, "from_the_last_filled_level_to_the_first_empty_one_on_the_k-mesh_deep_in_A_deep_in_B_and_at_the_lowest_place_eV": {"r²SCAN+rVV10": [3.41, 3.41, 3.39], "HSE06": [4.24, 4.24, 4.23], "with_the_walls_and_no_defect": {"r²SCAN+rVV10": 3.39, "HSE06": 4.23}}, "structure_in_r²SCAN+rVV10": {"about": "The atoms within 3.9 Å of the defect at the lowest of the wall's places, in Å from it.", "atoms": ["Y 0.000 0.000 0.000", "N -0.458 2.081 0.410", "N -0.465 -1.359 1.630", "N 0.232 -0.641 -2.064", "N 2.284 0.006 -0.003", "N -2.830 0.024 0.046", "Ga 2.171 -0.604 -1.843", "Ga -2.370 1.904 0.380", "Ga -2.375 -1.239 1.488", "Ga 0.252 -3.039 1.112", "Ga 0.262 2.443 2.145", "Ga 0.242 3.115 -1.018", "Ga 0.254 -0.623 3.227", "Ga -0.437 -2.378 -2.247", "Ga -0.448 0.639 -3.266", "Ga 2.851 -1.184 1.388", "Ga 2.855 1.799 0.337", "Ga -3.005 -0.591 -1.825", "N -0.359 -3.514 -0.671", "N -0.386 1.197 3.497", "N 0.173 2.418 -2.854", "N 2.200 -2.989 1.063", "N 2.211 2.408 2.090", "N 2.218 3.022 -1.018", "N 2.206 -0.596 3.142"]}, "run_times": ["r²SCAN+rVV10 relaxation of the unit cell in our DFT code, with starts or steps proposed by the learned potential PET-MAD, and its Berry phases (4 atoms): 25 s on 8 vCPUs (AMD EPYC).", "r²SCAN+rVV10 relaxations and elastic bands of a clean wall in our DFT code, with starts or steps proposed by the learned potential PET-MAD (108 atoms): 1,706 s on 8 vCPUs (AMD EPYC).", "r²SCAN+rVV10 single points in our DFT code, with a search for lower electronic states (108 atoms): 219 s on 8 vCPUs (AMD EPYC).", "r²SCAN+rVV10 relaxations and elastic bands of the clean wall in the defect's cell, in our DFT code, with starts or steps proposed by the learned potential PET-MAD (216 atoms): 3,558 s on 32 vCPUs (AMD EPYC).", "r²SCAN+rVV10 relaxations of the defect with the wall at one place, in our DFT code, with starts or steps proposed by the learned potential PET-MAD, 10 runs (216 atoms): 178 to 271 s each on 16 vCPUs (AMD EPYC, Intel Xeon).", "r²SCAN+rVV10 relaxations in our DFT code, where the defect's forms at the wall's places differed, from each other's: 10 s on 16 vCPUs (AMD EPYC).", "r²SCAN+rVV10 elastic bands of one step of the wall, in our DFT code, with starts or steps proposed by the learned potential PET-MAD, 7 runs (216 atoms): 1,377 to 2,391 s each on 16 vCPUs (AMD EPYC, Intel Xeon).", "r²SCAN+rVV10 single points in our DFT code, with a search for lower electronic states, 2 runs (216 atoms): 608 to 2,908 s each on 16 vCPUs (AMD EPYC).", "r²SCAN relaxation of the unit cell in our DFT code, with starts or steps proposed by the learned potential PET-MAD, and its Berry phases (4 atoms): 25 s on 8 vCPUs (AMD EPYC).", "r²SCAN single points in our DFT code, with a search for lower electronic states, 2 runs (216 atoms): 405 to 3,152 s each on 16 vCPUs (AMD EPYC).", "PBEsol relaxation of the unit cell in our DFT code, with starts or steps proposed by the learned potential PET-MAD, and its Berry phases (4 atoms): 22 s on 8 vCPUs (AMD EPYC).", "PBEsol single points in our DFT code, with a search for lower electronic states, 2 runs (216 atoms): 394 to 899 s each on 16 vCPUs (AMD EPYC).", "LDA relaxation of the unit cell in our DFT code, with starts or steps proposed by the learned potential PET-MAD, and its Berry phases (4 atoms): 28 s on 8 vCPUs (AMD EPYC).", "LDA single points in our DFT code, with a search for lower electronic states, 2 runs (216 atoms): 319 to 977 s each on 16 vCPUs (AMD EPYC).", "HSE06 relaxation of the unit cell in our DFT code, with starts or steps proposed by the learned potential PET-MAD (4 atoms): 28 s on 8 vCPUs (AMD EPYC).", "HSE06 single points in our DFT code, with a search for lower electronic states, 2 runs (216 atoms): 190 to 356 s each on one H200."]}